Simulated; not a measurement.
{"step": "H in the O vacancy → the vacancy + H on a nearby anion, in a cell of charge +1", "site": "a vacancy of O", "place": "0.4 Å into the amorphous In₃GaZn₂O₈ from interface 1, amorphous In₃GaZn₂O₈ under amorphous Al₂O₃", "stack": "amorphous Al₂O₃ on amorphous In₃GaZn₂O₈", "series": ["the reactions of one O vacancy (at O216, a vacancy of O) in a stack of amorphous Al₂O₃ on amorphous In₃GaZn₂O₈, by the reagent", "the step H in the O vacancy → the vacancy + H on a nearby anion, in a cell of charge +1, at the O vacancy of amorphous In₃GaZn₂O₈ in a stack of amorphous Al₂O₃ on amorphous In₃GaZn₂O₈, by its depth at interface 1, amorphous In₃GaZn₂O₈ under amorphous Al₂O₃", "H in the O vacancy → the vacancy + H on a nearby anion, in a cell of charge +1, at the vacancy that O216 leaves in a stack of amorphous Al₂O₃ on amorphous InGa₃Zn₂O₈, and in stacks made from the same glass, by the channel's share of In among In and Ga"], "model": "The clean cell has 270 atoms and is 11.0 × 11.0 Å in the plane. It repeats 15 Å of amorphous In₃GaZn₂O₈ and 12 Å of amorphous Al₂O₃, with no vacuum. The periodic stack has 15 Å of amorphous In₃GaZn₂O₈ and 12 Å of amorphous Al₂O₃, with two abrupt interfaces and no hydrogen. Both glasses were melted and quenched together, with walls to keep their cations from mixing, on the learned potential NEP89, and then annealed on the learned potential PET-MAD, while a restraint kept the layers from polarising along the normal. This one was chosen from 8 that r²SCAN relaxed, by their energies, gaps, built-in fields and odd coordinations. It was quenched as InGaZnO₄, and In then replaced half of the Ga, evenly in depth and on the sites with more neighbours. r²SCAN aged it by keeping whichever of 882 local disturbances lowered it, and relaxed its atoms and its period at a fixed area. The glass rearranged on that replacement, with atoms moving by up to 2.1 Å, so a site may have other neighbours than in the InGaZnO₄ stack. It is one model of many possible local structures.", "method": "Plane-wave PAW DFT in our DFT code, with waves that fade out about a cutoff of 510 eV and end at 561, the one k-point (¼, ¼, ¼) and 0.01 eV of Gaussian smearing. A model of springs sketched routes for this step, with its possible partners and the sides from which they meet. A learned potential followed those, and proposed 4 routes. The meta-GGA r²SCAN took a single point at each one's top, and relaxed the ends of each, with all atoms free in a fixed lattice. It ran a climbing-image nudged elastic band of five inner images on 1 of them. The screened hybrid HSE06 then relaxed that route's ends and band again. The values in the double range-separated hybrid HISS are single points on HSE06's structures. A charge's periodic images are removed by this study's own solution of Komsa and Pasquarello's model for layered dielectrics. A band edge is the bulk's in the same functional, lined up by the potential in its layer. Every functional's start, top and end were solved with a search for lower electronic states. This is one step at one site of one model, and another mechanism can be lower. The energies have no vibrations, tunnelling or temperature.", "known_errors": "Against 10 measured activation energies of H₂'s reaction with dangling bonds and of the H's loss, with zero-point terms, HSE06 was 0.35 eV off on average (16% of their size). That missed our marks, but beat predicting no change between like cases. The others' mean misses were: HISS 0.36 eV (17%), r²SCAN 0.39 eV (18%). At the Si and Ge of a channel, its barriers counted from H₂ in the gas were on average 0.33 eV too low (21%), and its energies to free an H atom 0.48 eV too high (18%). Some of the measured barriers count from H₂ dissolved in the oxide, which could move that first error by 0.1 eV (6%) either way. Those are all in Si, SiGe, SiC or SiO₂, and no other material's, passivant's or step's energy was checked. In 162 cases drawn at random, a wider search from another seed found a top over 0.1 eV lower in r²SCAN for 11, by up to 1.05 eV (65% of its barrier). In 124 cases, VASP's r²SCAN barrier on the same structures differed by 0.01 eV on average (0.9%).", "notes": ["The two paths differ in whether In31–O218 changes, so some of the functionals' spread may come from that."], "conventions": "The reaction energy is the end's less the start's. Each is this route's own local minimum, with the reactants or the products side by side, and their lowest form can lie well under it. Atoms keep their numbers in the clean stack, but for added ones and the site's own H, which follow those, and z runs across the layers. Each near atom is given in one periodic image, so a bond may cross the cell's edge. An IAO charge is an atom's charge in our DFT code's intrinsic atomic orbitals. This thin cell's gap is wider than the bulk's, so it can hold a carrier on atoms that it would leave in a thick layer.", "bonds_in_HSE06": {"broken": ["Ga11–H271", "In31–O112", "Zn47–H271"], "formed": ["Ga11–Zn47", "In31–O218", "Zn59–O138", "O112–H271"]}, "barrier_eV": {"HSE06": 1.71, "HISS": 1.91, "r²SCAN": 1.75}, "reverse_barrier_eV": {"HSE06": 1.61, "HISS": 1.79, "r²SCAN": 1.51}, "reaction_energy_eV": {"HSE06": 0.1, "HISS": 0.11, "r²SCAN": 0.25}, "agreement_of_the_functionals": {"spread_of_the_barrier": "0.20 eV, or 12% of HSE06's barrier", "all_give_the_reaction_energy_one_sign": true}, "paths": {"HSE06": {"distance_along_it_angstrom": [0.0, 0.64, 1.41, 2.21, 2.85, 3.59, 4.21], "uncorrected_energy_eV": [0.0, 0.13, 0.67, 1.72, 0.57, 0.19, 0.11], "lengths_angstrom": {"Ga11–Zn47": [3.16, 3.14, 2.99, 2.72, 2.53, 2.49, 2.48], "Ga11–H271": [1.64, 1.65, 1.67, 1.92, 2.42, 2.88, 3.09], "In31–O112": [2.24, 2.46, 3.14, 3.49, 3.54, 3.36, 3.2], "In31–O218": [2.52, 2.43, 2.23, 2.18, 2.17, 2.17, 2.17], "Zn47–H271": [1.81, 1.79, 1.83, 2.17, 2.61, 3.14, 3.56], "Zn59–O138": [2.79, 2.63, 2.46, 2.39, 2.27, 2.19, 2.16], "O112–H271": [3.29, 3.11, 2.48, 1.49, 0.99, 0.96, 0.96], "Al179–H271": [2.8, 2.76, 2.53, 2.18, 2.16, 2.29, 2.36]}}, "r²SCAN": {"distance_along_it_angstrom": [0.0, 0.62, 1.39, 2.09, 2.69, 3.37, 4.06], "uncorrected_energy_eV": [0.0, 0.11, 0.81, 1.76, 0.76, 0.36, 0.25], "lengths_angstrom": {"Ga11–Zn47": [3.15, 3.09, 2.92, 2.69, 2.51, 2.47, 2.46], "Ga11–H271": [1.63, 1.65, 1.69, 1.91, 2.39, 2.83, 3.11], "In31–O112": [2.25, 2.35, 2.98, 3.3, 3.4, 3.25, 3.07], "Zn47–H271": [1.8, 1.79, 1.87, 2.23, 2.63, 3.14, 3.61], "Zn59–O138": [2.83, 2.72, 2.57, 2.51, 2.4, 2.26, 2.21], "O112–H271": [3.3, 3.06, 2.35, 1.5, 0.99, 0.97, 0.97], "Al179–H271": [2.81, 2.72, 2.47, 2.17, 2.16, 2.28, 2.37]}}}, "hydrogen's_vibrations_in_r²SCAN": {"moving_atoms_with_all_others_held": ["H271"], "harmonic_modes_per_cm": {"start": [676, 874, 1726], "top": ["1219i", 931, 1160], "end": [532, 827, 3644]}, "zero_point_energy_to_add_eV": {"barrier": {"H": -0.073, "D": -0.052}, "reverse_barrier": {"H": -0.181, "D": -0.128}, "reaction_energy": {"H": 0.107, "D": 0.076}}}, "rates": {"about": "Estimates as (kT/h) exp(−barrier/kT), with any zero-point term above, and with no entropy or tunnelling. They are for atoms that already lie as at that end, so the supply of a reactant isn't in them. A barrier under 0.15 eV has none, nor has a path with no top between its ends, or an end that is held or that lies over a dip. The isotope ratio is from the harmonic partition functions of the modes above. An error of 0.1 eV is a factor of 18 at 125 °C, and of 6 at 400 °C.", "forward at 125 °C": {"log10_per_second": {"HSE06": -7.8, "HISS": -10.3, "r²SCAN": -8.3}, "spread_in_decades": 2.5, "rate_over_that_with_D_for_every_moving_H": 2.0}, "forward at 400 °C": {"log10_per_second": {"HSE06": 0.9, "HISS": -0.6, "r²SCAN": 0.6}, "spread_in_decades": 1.5, "rate_over_that_with_D_for_every_moving_H": 1.7}, "reverse at 125 °C": {"log10_per_second": {"HSE06": -5.2, "HISS": -7.4, "r²SCAN": -3.9}, "spread_in_decades": 3.5, "rate_over_that_with_D_for_every_moving_H": 5.2}, "reverse at 400 °C": {"log10_per_second": {"HSE06": 2.4, "HISS": 1.1, "r²SCAN": 3.2}, "spread_in_decades": 2.1, "rate_over_that_with_D_for_every_moving_H": 2.8}}, "electrons_in_HSE06": {"gap of amorphous In₃GaZn₂O₈, eV": 2.26, "start": {"iao_charges": {"H271": -0.3, "Ga11": 0.97, "Al179": 1.28, "Zn47": 1.52, "O112": -1.02}}, "top": {"iao_charges": {"H271": 0.07, "Ga11": 0.66, "Al179": 1.28, "Zn47": 1.44, "O112": -1.03}, "localised orbitals over the valence edge of amorphous In₃GaZn₂O₈": [{"eV": 0.5, "spin": "both", "filling": 1.0, "largest_shares": {"O112": 0.21, "H271": 0.17, "Ga11": 0.12, "Zn47": 0.1}}]}, "end": {"iao_charges": {"H271": 0.39, "Ga11": 0.42, "Al179": 1.29, "Zn47": 1.36, "O112": -0.89}, "localised orbitals over the valence edge of amorphous In₃GaZn₂O₈": [{"eV": 0.98, "spin": "both", "filling": 1.0, "largest_shares": {"Ga11": 0.27, "Zn47": 0.23, "O246": 0.09, "O193": 0.06}}]}}, "ends_in_HSE06": {"start": [{"atom": "H271", "bonds_angstrom": {"Ga11": 1.642, "Zn47": 1.805}, "bond_angles_degrees": [133.1]}, {"atom": "Ga11", "bonds_angstrom": {"H271": 1.642, "O193": 1.808, "O106": 1.856, "O101": 1.896}, "bond_angles_degrees": [98.2, 99.8, 101.4, 109.9, 120.2, 122.9]}, {"atom": "Al179", "bonds_angstrom": {"O112": 1.731, "O106": 1.762, "O134": 1.793, "O62": 1.806}, "bond_angles_degrees": [88.2, 107.1, 108.6, 111.4, 116.9, 122.5]}, {"atom": "Zn47", "bonds_angstrom": {"H271": 1.805, "O246": 1.821, "O226": 2.029, "O240": 2.088}, "bond_angles_degrees": [74.0, 97.3, 98.5, 102.9, 132.9, 143.6]}, {"atom": "O112", "bonds_angstrom": {"Al179": 1.731, "Zn59": 1.943, "In31": 2.243}, "bond_angles_degrees": [106.5, 111.5, 127.5]}], "end": [{"atom": "H271", "bonds_angstrom": {"O112": 0.961}}, {"atom": "Ga11", "bonds_angstrom": {"O193": 1.874, "O106": 1.954, "O101": 1.977, "Zn47": 2.482}, "bond_angles_degrees": [95.1, 96.9, 106.3, 115.6, 116.1, 124.8]}, {"atom": "Al179", "bonds_angstrom": {"O106": 1.744, "O134": 1.777, "O62": 1.784, "O112": 1.79}, "bond_angles_degrees": [87.8, 105.9, 108.9, 109.4, 114.0, 129.5]}, {"atom": "Zn47", "bonds_angstrom": {"O246": 1.885, "O226": 2.151, "O240": 2.282, "Ga11": 2.482}, "bond_angles_degrees": [68.8, 98.3, 111.2, 117.1, 122.2, 125.0]}, {"atom": "O112", "bonds_angstrom": {"H271": 0.961, "Al179": 1.79, "Zn59": 2.055}, "bond_angles_degrees": [105.7, 115.0, 121.7]}]}, "near_atoms_in_HSE06_angstrom": {"start": {"H271": [-0.72, -0.49, 0.73], "O112": [2.02, 0.35, -0.9], "Ga11": [-0.1, -2.02, 0.75], "Zn47": [-2.38, 0.17, 0.96], "Al179": [2.01, 0.12, 0.81], "O106": [1.66, -1.59, 1.11], "O62": [1.3, 1.44, 1.81], "O193": [-0.54, -2.88, -0.78], "O246": [-3.01, -0.08, -0.73], "Zn59": [1.91, 2.23, -1.37], "O85": [-1.31, -0.88, -2.79], "O226": [-1.9, 1.58, 2.34], "Al192": [-0.2, 1.67, 2.87], "O266": [0.06, 2.37, -2.35], "O101": [-0.71, -2.58, 2.45], "O215": [-0.22, 0.0, 3.68], "O134": [3.61, 0.51, 1.53], "Al164": [-1.42, -1.3, 3.5], "O240": [-2.94, -0.62, 2.81], "In31": [3.41, -1.19, -1.75], "O138": [0.28, 4.44, -0.83], "O84": [2.73, 3.39, 0.03], "Al182": [2.97, 2.01, 2.51], "O130": [4.9, -0.04, -1.04], "Al149": [5.12, 0.12, 0.68], "O218": [4.88, -2.75, -3.07]}, "top, those over 0.1 Å from the start": {"H271": [0.0, 0.0, 0.0], "O112": [1.23, 0.63, -0.57], "Ga11": [-0.1, -1.8, 0.65], "Zn47": [-1.99, 0.15, 0.84], "Al179": [1.95, 0.21, 0.95], "O62": [1.34, 1.49, 2.04], "Zn59": [1.66, 2.41, -1.27], "Al192": [-0.2, 1.71, 2.98], "O266": [-0.04, 2.42, -2.49], "O101": [-0.66, -2.51, 2.38], "O134": [3.58, 0.55, 1.62], "In31": [3.68, -1.51, -1.85], "O138": [0.3, 4.32, -0.77], "Al182": [2.98, 2.08, 2.67], "O130": [4.61, 0.04, -0.99]}, "end, those over 0.1 Å from the start": {"H271": [0.89, 0.36, -1.21], "O112": [1.67, 0.72, -0.79], "Ga11": [-0.27, -1.78, 0.7], "Zn47": [-1.98, 0.01, 0.87], "Al179": [1.93, 0.2, 0.91], "O106": [1.64, -1.52, 1.01], "O62": [1.3, 1.51, 1.93], "O193": [-0.41, -2.92, -0.77], "O246": [-3.08, 0.05, -0.66], "Zn59": [1.73, 2.7, -1.32], "O266": [-0.03, 2.39, -2.47], "In31": [3.72, -1.5, -1.86], "O138": [0.34, 4.27, -0.75], "O84": [2.81, 3.48, 0.11], "Al182": [2.98, 2.05, 2.6], "O130": [4.69, 0.01, -1.02]}}, "run_times": ["r²SCAN relaxation in our DFT code (270 atoms): 64 s on 16 vCPUs (AMD EPYC).", "r²SCAN single point with a search for lower states in our DFT code, 4 runs (270 atoms): 126 to 141 s each on 16 vCPUs (AMD EPYC).", "sketches of the reaction's routes from a model of springs: 3 s on 2 vCPUs (AMD EPYC).", "searches for saddles and their ends with a learned potential, and not DFT (270 atoms): 20 s on one shared H100.", "r²SCAN single point in our DFT code, 4 runs (270 atoms): 40 to 50 s each on 16 vCPUs (AMD EPYC).", "r²SCAN relaxation of a reaction's end in our DFT code, 8 runs (270 atoms): 55 to 178 s each on 16 vCPUs (AMD EPYC, Intel Xeon).", "r²SCAN elastic band in our DFT code (270 atoms): 589 s on 16 vCPUs (AMD EPYC).", "HSE06 relaxation in our DFT code (270 atoms): 32 s on one H200.", "HSE06 single point with a search for lower states in our DFT code (270 atoms): 598 s on 32 vCPUs (AMD EPYC).", "HSE06 relaxation of a reaction's end in our DFT code (270 atoms): 526 s on 16 vCPUs (AMD EPYC).", "HSE06 relaxation of a reaction's end in our DFT code (270 atoms): 25 s on one H100.", "HSE06 elastic band in our DFT code (270 atoms): 99 s on one H100.", "HSE06 single point with a search for lower states in our DFT code, 3 runs (270 atoms): 36 to 43 s each on one H200.", "HISS single point with a search for lower states in our DFT code, 2 runs (270 atoms): 58 to 86 s each on one H100.", "HISS single point with a search for lower states in our DFT code (270 atoms): 909 s on 32 vCPUs (Intel Xeon).", "HISS single point with a search for lower states in our DFT code (270 atoms): 60 s on one H200.", "r²SCAN displacements of hydrogen in our DFT code, 3 runs (270 atoms): 144 to 347 s each on 16 vCPUs (AMD EPYC, Intel Xeon)."]}